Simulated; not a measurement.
{"formula": "RuO2", "space_group": "Pbcn", "property": "magnetocrystalline anisotropy and orbital moments", "method": {"name": "r²SCAN with spin–orbit coupling, by second variation with a local stand-in for r²SCAN's exchange–correlation kernel in the spins' response", "program": "dft", "known_error": "On 20 ferromagnetic metals in our tests, given their measured structures and orders, it had the measured easy direction for 15 and the anisotropy constant within a factor of two for 10, but another order can reverse its sign."}, "notes": ["These values belong to the calculated collinear order, which may well not be the real one, and another order would have others.", "The finest k-mesh has 3,600 points, with 78 empty bands and a smearing of 0.1 eV.", "The remaining notes are on the crystal's structure and ground state.", "Without a U, r²SCAN can turn an insulating oxide or halide with moments into a metal.", "r²SCAN can give a metal moments that are too large, or that the real one lacks, and can choose the wrong order."], "caution": "Some of these results are doubtful; see the notes after them.", "structure": {"cell": {"a": 4.349, "b": 5.575, "c": 5.119}, "sites": [["Ru", "4c", 0, 0.1442, 0.25], ["O", "8d", 0.2375, 0.1155, 0.5819]], "relaxed_in": "r²SCAN", "starting_structure": "a calculated one from the Open Quantum Materials Database"}, "values": {"anisotropy_constant_MJ_per_m3": null}, "ground_state": {"method": "r²SCAN", "program": "dft", "energy_above_hull_meV_per_atom": 49, "magnetic_order": "antiferromagnetic"}, "notes_on_the_results": {"notes": ["None of the figures below is given as a value, since it is an oxide or a halide that comes out as a metal, which is often false and then spoils the anisotropy.", "Spin–orbit coupling is added to the collinear state by second variation. In r²SCAN the spin moments within atomic spheres are Ru ±0.79, O ±0.09 μB.", "The easiest direction comes out as c. Spins along a cost 0.178 meV per magnetic atom more, and along b, the hardest, 0.366. The barrier between the first two is K = 0.92 MJ/m³, to within about 0.26 from the k-points and their smearing.", "Orbital moments within atomic spheres, in second variation, with the spins along c and then along a, and positive where parallel to the atom's spin: Ru 0.028 and 0.029; O 0.001 and 0.002 μB.", "In the calculated order, spins are opposed in all of the Ru–Ru pairs at 3.02 Å and in all at 3.54 Å. The real crystal's pattern can be another.", "The remaining notes are on the crystal's structure and ground state.", "The crystal lies 49 meV per atom above another structure of this formula, a measured one (COD 9007541) in space group P4_2/mnm.", "The ground state leaves out spin–orbit coupling, which is strong on Ru, and can change or remove the moments, and with them the order and any gap."]}, "run_times": {"this_property": ["r²SCAN single point with force-theorem magnetic anisotropy, 2 runs (12 atoms, 450 k-points, spin-polarised): 82 s and 3.4 min (3,600-point k-mesh for the non-self-consistent bands) on 16 vCPUs (AMD EPYC).", "pymatgen, Ewald sums of magnetic dipoles: 1 s on 4 vCPUs (AMD EPYC).", "Together these used 76 vCPU-minutes."]}}